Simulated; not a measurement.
{"formula": "ZnIn2Te3Se", "space_group": "P1", "property": "point defect", "of": {"defect": "Mg on In's site", "site": ["In", "1a", 0.4818, 0.5195, 0.9975]}, "method": {"name": "r²SCAN+rVV10 supercell at one k-point, searched from several starting structures in PBEsol, corrected for its size, and set against HSE06's band edges", "program": "VASP 6.6.1, with our DFT code for the band edges and the permittivity, and pydefect 0.10.1 for the correction", "known_error": "Twenty-four acceptors' levels were 0.26 eV from measured ones on average, and mostly too deep; formation energies were 0.5 eV off for Schottky and Frenkel pairs, nearly all in halides, and a like calculation of neutral oxygen vacancies was 0.8 eV off."}, "notes": ["Charges from +1 to −1 were calculated, in a supercell of 49 atoms whose images lie 11.3 Å apart. There, at one mean-value k-point, away from Γ, VASP relaxed eleven defect structures with PBEsol, and then, with r²SCAN+rVV10, the best at each charge that the defect held. A relaxation stops, often at its first step in the second functional, once it is predicted to gain under 4 meV more in the first or 8 meV in the second, and that gain is counted. One that runs out of steps may have up to 50 meV left. The size correction (after Kumagai and Oba) uses a static permittivity of 11.1 to 11.8 by axis. Of two sites it is on the one that is lowest at a charge of −1, by 0.01 eV in PBEsol. Its other charges were started only there, and on another site its levels may differ.", "Only the nearest neighbours are listed, so longer bonds may be left out.", "The remaining notes are on the crystal's structure and ground state.", "The gap in r²SCAN+rVV10 is typically 20 to 30% too narrow, by our tests.", "With spin–orbit coupling a gap in r²SCAN+rVV10 is usually too narrow, so it needn't be nearer the real one than the gap without."], "caution": "Some of these results are doubtful; see the notes after them.", "structure": {"cell": {"a": 6.047, "b": 6.06, "c": 7.409, "alpha": 65.96, "beta": 65.98, "gamma": 89.43}, "sites": [["Zn", "1a", 0, 0, 0], ["In", "1a", 0.2355, 0.7572, 0.4841], ["In", "1a", 0.4818, 0.5195, 0.9975], ["Te", "1a", 0.393, 0.3567, 0.7263], ["Te", "1a", 0.6425, 0.1416, 0.2621], ["Te", "1a", 0.8585, 0.9348, 0.7283], ["Se", "1a", 0.0877, 0.6283, 0.247]], "relaxed_in": "r²SCAN+rVV10", "starting_structure": "a calculated one from the Open Quantum Materials Database"}, "values": {"host_band_gap_eV": 1.64, "stable_charges": [0, -1], "transition_levels": [{"charges": "0/-1", "above_valence_band_eV": 0.04, "below_conduction_band_eV": 1.6, "kind": "shallow acceptor"}], "formation_energy_with_fermi_level_at_valence_band_top_eV": {"0": 1.44, "-1": 1.48}, "formation_energy_with_fermi_level_in_mid_gap_eV": 0.66, "growth_for_these_energies": {"favours_the_defect": "most", "chemical_potentials_from_elements_at_0_K_eV": {"Mg": -2.48, "In": -1.05}, "in_equilibrium_with": ["the phases into which the crystal would decompose, in its place", "solid ZnIn₂Se₄ from the Materials Project", "solid ZnIn₂Te₄ from the Materials Project", "solid In₂Te₅ from the Materials Project", "solid MgSe from the Materials Project", "solid ZnSe from the Materials Project"]}}, "ground_state": {"method": "r²SCAN+rVV10", "program": "our DFT code", "energy_above_hull_meV_per_atom": 9, "magnetic_order": "none"}, "notes_on_the_results": {"notes": ["Aligned by the mean electrostatic potential, HSE06's valence-band top lies 0.21 eV below r²SCAN+rVV10's, and its conduction-band bottom 0.18 eV above r²SCAN+rVV10's, whose gap is 1.25 eV with the supercell's settings. These values leave out spin–orbit coupling, which narrows the ground state's gap by 0.21 eV. Unless it is said below, a deep level stays put while those edges move, so its depth changes by that edge's shift.", "The level (0/−1) is shallow: no deeper state of its hole was found by a search that began in PBEsol, and a hydrogen-like model with a calculated band mass of 0.42 free-electron masses binds it by roughly 0.044 eV.", "At a charge of −1, it has 1 Se at 2.57 Å and 3 Te at 2.78 Å, where In had 1 Se at 2.63 Å and 3 Te at 2.80 Å.", "These energies put the crystal 9 meV per atom above its competing phases of other formulas, which is within the functional's error, so it is taken as level with them, which narrows the chemical potentials' range or fixes them.", "With the Fermi level at the valence-band top, the formation energy is 2.45 eV at a charge of +1. By these runs that charge is never stable, and in a larger cell the defect may not keep it.", "With the Fermi level less than 0.16 eV below the conduction-band bottom its energy is below zero, so it would form until it had pushed the Fermi level back."]}, "run_times": {"this_property": ["Our DFT code, r²SCAN single point, 2 runs (7 atoms): 15 s (48 k-points) and 35 s (180 k-points) on 4 vCPUs (AMD EPYC).", "Our DFT code, r²SCAN single point with band energies (7 atoms, 48 k-points, bands at 196 k-points): 14 s on 16 vCPUs (AMD EPYC).", "Our DFT code, r²SCAN single point with band energies (7 atoms, 48 k-points, bands at 22 k-points): 16 s on 4 vCPUs (AMD EPYC).", "Our DFT code, HSE06 single point with band energies (7 atoms, 100 k-points, bands at 3 k-points): 2.4 min on 32 vCPUs (Intel Xeon).", "Our DFT code, r²SCAN single point with band energies (7 atoms, 100 k-points, bands at 4 k-points): 20 s on 4 vCPUs (Intel Xeon).", "Our DFT code, r²SCAN DFPT Γ-point phonons, permittivity and Born charges with their ground state (7 atoms, 120 k-points, 448-point k-mesh for the density and further k-points of its own for the field's response): 4.7 min on 16 vCPUs (Intel Xeon).", "pydefect, finite-size charge corrections, 10 runs: 2 s each on 4 vCPUs (Intel Xeon), summing to 20 s.", "Its runs, timed or not, include those on the perfect crystal, and any on an element, but not those behind its hull of competing phases."]}}